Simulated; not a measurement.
{"step": "cyclo[C(CHC)CH(O)CHCHCHCH]* + O* → cyclo[C(CHC)CH(O)CHCCHCH]* + OH*", "face": "Ru(10-11)", "about": "Part of a network of reactions for the thermal atomic layer deposition of Ru on itself. The slab was cut from the crystal at rev-vdW-DF2's lattice (a = 2.711, c = 4.276 Å), and is 6.5 Å thick, with its lowest 50% of atoms held. In rev-vdW-DF2 its surface energy is 10% above that of the lowest face that was tried, (0001). In rev-vdW-DF2's tests of this slab with Cl, CO and an adatom, a finer k-mesh than the energies' moved an energy of adsorption by up to 0.02 eV (1.0%), a wider cell (where the site was the same) by 0.008 eV (0.4%), and more held layers by 0.09 eV (4.8%), where the percentages are of those energies' mean size.", "method": "Plane-wave PAW DFT in our DFT code. rev-vdW-DF2 made the structures and vibrations, from starts that learned potentials proposed, and r²SCAN+rVV10, optB88-vdW and RPBE are single points on those structures. optB88-vdW is close kin to rev-vdW-DF2, so their agreement shows little, and RPBE has no dispersion, so it binds large fragments too weakly. A star marks what is adsorbed. Each fragment is alone in its cell on a clean face, where a film that grows is crowded and rough. Energies are electronic, with no zero-point energy unless they say so. The slab is Ru96, with its lowest 48 atoms held, in a cell of 1.59 nm² by 22.5 Å, with a dipole correction. Its k-mesh is 2×2 shifted for structures and 2×2 shifted for energies, which are extrapolated from a Gaussian smearing of 0.2 eV. Each energy had a search for lower electronic states. rev-vdW-DF2's also tested for a magnet, and the other methods have spin only where it found one. Wavenumbers are with the slab held still, so by the reduced mass the stretch of a bond to one of its atoms is too low, by up to about half where that atom is much the lighter. Reactants and products are each at their lowest found, and apart, from runs that aren't among those timed here. Atoms count as bonded within 1.22 times the sum of their covalent radii plus 0.1 Å, and hollows of different stacking aren't told apart.", "search": "The learned potential PET-MAD began 18 scans and 40 guesses with the bonds half made, and refined the lowest, which it also tried at 24 other places. Another learned potential climbed from 32 copies of the lowest tops. DFT tried 2 of the lowest paths, and a lower one may exist. Moves between sites and conformers are taken to be faster than the step. One calculator jumped between all these structures, which is the likely cause of any warning on its trajectory's energy.", "known_errors": ["Against 15 barriers of small molecules on Ru, Rh, Ir and NiAl, derived from measurements (three are those of functionals that match molecular beams, one of them RPBE), the mean absolute error was 0.41 eV (46% of the mean size) in rev-vdW-DF2, 0.50 (55%) in r²SCAN+rVV10, 0.35 (39%) in optB88-vdW and 0.16 (18%) in RPBE. On average rev-vdW-DF2 put the 7 from the gas 0.56 eV (77%) too low, the 5 splittings on the surface 0.29 eV (31%) too low and the 3 recombinations 0.28 eV (22%) too high. In rev-vdW-DF2, 29 differences between them of over 0.2 eV (0.87 on average) were 58% off, and 86% had the right sign. So rev-vdW-DF2 missed our pass mark (0.2 eV and 25%, with differences under 50% off and 85% right in sign). RPBE met it. Trends between faces are barely tested. No measured case had a halogen, a precursor or a large ligand, or was on Mo or a silicide.", "A random 162 steps were searched again on PET-MAD alone, about three times as hard and from another seed. In rev-vdW-DF2 its top was over 0.1 eV lower (about 14% of a typical barrier) in 24, and that much higher in 11. Only 10 of the lower ones were converged saddles that lead to the products, and those were at most 0.5 eV lower.", "As a test of the program alone, VASP made r²SCAN+rVV10 single points on the same structures for 1099 steps of smaller fragments without spin. Its barriers differed from our DFT code's by a mean 0.004 eV (0.6% of their mean size), and by at most 0.03."], "outcome": "The top is a saddle that was converged on DFT's forces, with a negative curvature along its mode. DFT relaxations from its two sides gave the structures before and after it. Those could stop at 0.05 eV/Å, so either may be a shelf and no true minimum.", "top_above_the_reactants_eV": {"rev-vdW-DF2": 1.47, "r²SCAN+rVV10": 1.5, "optB88-vdW": 1.55, "RPBE": 1.55, "range": "0.08 eV, 5% of their mean size (0.08 eV without RPBE)"}, "reaction_energy_eV": {"rev-vdW-DF2": 0.53, "r²SCAN+rVV10": 0.52, "optB88-vdW": 0.58, "RPBE": 0.53, "range": "0.06 eV, 11% of their mean size (0.06 eV without RPBE)", "signs": "agree"}, "rates": {"about": "By transition-state theory, at kT/h over the highest in free energy of the top and the two sides, with no tunnelling, diffusion or count of equivalent paths. Where two fragments meet, a constant is per site, and is to be multiplied by both coverages. The adsorbate's atoms vibrate harmonically on a rigid slab, with imaginary modes and those under 50 cm⁻¹ raised to that, which understates the entropy of what is loosely bound.", "°C": [200, 300, 400], "forward": {"rev-vdW-DF2_zero_point_change_to_the_top_eV": -0.16, "rev-vdW-DF2_prefactor_over_the_top_at_300_°C_per_s": "7.2e+12", "log10_rate_constant_per_s": {"rev-vdW-DF2": [-1.3, 1.3, 3.0], "r²SCAN+rVV10": [-1.6, 1.0, 2.8], "optB88-vdW": [-2.0, 0.6, 2.5], "RPBE": [-2.1, 0.6, 2.4], "range": [0.8, 0.7, 0.6], "range_without_RPBE": [0.7, 0.7, 0.5]}}, "backward": {"rev-vdW-DF2_zero_point_change_to_the_top_eV": -0.11, "rev-vdW-DF2_prefactor_over_the_top_at_300_°C_per_s": "7.4e+12", "log10_rate_constant_per_s": {"rev-vdW-DF2": [4.0, 5.5, 6.7], "r²SCAN+rVV10": [3.5, 5.2, 6.3], "optB88-vdW": [3.7, 5.3, 6.5], "RPBE": [3.1, 4.8, 6.0], "range": [0.9, 0.7, 0.7], "range_without_RPBE": [0.5, 0.3, 0.4]}}}, "in_rev-vdW-DF2": {"apart": {"cyclo[C(CHC)CH(O)CHCHCHCH]*": "C to 4 Ru; C to 1 Ru (×5); C to 2 Ru; O to 2 Ru", "O*": "O to 3 Ru", "cyclo[C(CHC)CH(O)CHCCHCH]*": "C to 4 Ru; C to 1 Ru (×4); C to 2 Ru (×2); O to 1 Ru", "OH*": "O to 3 Ru"}, "along_the_path": {"before": {"eV_against_the_top_on_the_structures_mesh": -1.32, "parting_C9–H10_Å": 1.09, "forming_H10–O16_Å": 2.27, "bonded": "C to 4 Ru; C to 1 Ru (×5); O to 2 Ru; O to 3 Ru"}, "top": {"eV_against_the_top_on_the_structures_mesh": 0.0, "parting_C9–H10_Å": 1.53, "forming_H10–O16_Å": 1.18, "bonded": "C to 4 Ru; C to 1 Ru (×5); C to 2 Ru; O to 2 Ru; O to 3 Ru"}, "after": {"eV_against_the_top_on_the_structures_mesh": -0.55, "parting_C9–H10_Å": 2.57, "forming_H10–O16_Å": 0.98, "bonded": "C to 4 Ru; C to 1 Ru (×5); C to 3 Ru; O to 2 Ru (×2)"}}, "at_the_top": {"bonds_to_the_slab_Å": {"C1–Ru(s)": [2.03, 2.04, 2.31, 2.34], "C2–Ru(s)": [2.28], "C4–Ru(s)": [2.16], "C5–Ru(s)": [2.31], "C7–Ru(s)": [2.17], "C9–Ru(s)": [2.29, 2.4], "C11–Ru(s)": [2.14], "O15–Ru(s)": [2.11, 2.12], "O16–Ru(s)": [2.05, 2.11, 2.31]}, "own_bonds_Å": {"C1–C2": 1.42, "C2–C4": 1.46, "C4–C5": 1.48, "C5–C7": 1.42, "C7–C9": 1.45, "C9–C11": 1.45, "C4–C13": 1.53, "C11–C13": 1.52, "C13–O15": 1.45, "H10–O16": 1.18}, "bader_charge_e": -2.15, "bader_charges_e": {"C1": -0.52, "C2": -0.1, "C4": -0.1, "C5": -0.12, "C7": -0.1, "C9": -0.34, "C11": -0.14, "C13": 0.48, "O15": -0.95, "O16": -0.97}, "work_function_eV": {"clean": 5.2, "with_it": 4.72}, "d_band_centre_of_the_bonded_atoms_when_clean_eV": -1.37, "largest_move_of_a_slab_atom_Å": 0.14, "wavenumbers_cm-1": "1349i 119 170 208 250 292 303 323 332 372 382 413 430 451 472 483 502 522 572 606 619 729 747 779 813 823 853 895 936 995 1058 1129 1136 1173 1201 1212 1233 1241 1295 1311 1330 1354 1386 2844 2955 3008 3012 3081", "structure_Å": "C1 0.00 0.00 0.97; C2 1.06 -0.43 1.80; H3 1.05 -1.43 2.27; C4 2.28 0.37 1.90; C5 3.53 -0.38 2.16; H6 3.44 -1.39 2.59; C7 4.79 0.28 2.17; H8 5.67 -0.19 2.61; C9 4.83 1.67 1.77; H10 5.92 2.75 1.84; C11 3.62 2.46 1.85; H12 3.72 3.52 2.13; C13 2.28 1.85 2.26; H14 2.10 1.96 3.35; O15 1.22 2.62 1.63; O16 6.48 3.69 1.41; Ru(s) 1.97 0.10 -0.22; Ru(s) 0.24 -1.98 -0.27; Ru(s) -0.04 1.85 0.12; Ru(s) -1.80 -0.29 0.07; Ru(s) 4.58 -0.34 0.10; Ru(s) 3.72 2.25 -0.28; Ru(s) 6.33 1.83 0.05; Ru(s) 1.70 3.94 0.06; Ru(s) 5.49 4.32 -0.28; Ru(s) 8.07 3.91 0.04"}}, "notes": ["Whatever has over nine atoms other than H is in a wider cell than the rest. Each energy is taken against its own cell's clean slab."], "run_times": ["a search for a fragment's poses with the learned potential PET-MAD (111 atoms): 1,019 s on 16 vCPUs (AMD EPYC).", "a search for a step's saddles with the learned potential PET-MAD (112 atoms): 629 s on 16 vCPUs (Intel Xeon).", "rev-vdW-DF2 search for a saddle and its ends in our DFT code, with the learned potential PET-MAD choosing the steps (112 atoms): 1,329 s on 16 vCPUs (AMD EPYC).", "rev-vdW-DF2 relaxation of a slab in our DFT code (96 atoms): 107 s on 16 vCPUs (Intel Xeon).", "rev-vdW-DF2 single point on a slab in our DFT code, with a search for lower electronic states, 3 runs (96 to 112 atoms): 80 to 1,704 s each on 16 vCPUs (Intel Xeon).", "r²SCAN+rVV10 single point on a slab in our DFT code, with a search for lower electronic states, 2 runs (96 to 112 atoms): 357 to 434 s each on 16 vCPUs (Intel Xeon).", "optB88-vdW single point on a slab in our DFT code, with a search for lower electronic states, 2 runs (96 to 112 atoms): 49 to 112 s each on 16 vCPUs (AMD EPYC, Intel Xeon).", "RPBE single point on a slab in our DFT code, with a search for lower electronic states, 2 runs (96 to 112 atoms): 48 to 49 s each on 16 vCPUs (AMD EPYC).", "searches for saddles and their ends with a learned potential, and not DFT (112 atoms): 16 s on one shared H100.", "rev-vdW-DF2 force constants of an adsorbate by finite differences in our DFT code, 3 runs (112 atoms): 985 to 1,265 s each on 16 vCPUs (AMD EPYC, Intel Xeon)."]}